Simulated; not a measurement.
{"formula": "NaAuUS3", "space_group": "Cmcm", "property": "band gap", "method": {"name": "HSE06, without phonons or spin–orbit coupling", "program": "dft", "known_error": "We have no test on such magnets, and in our tests on four magnetic dioxides of actinides HSE06 missed the measured gap by 0.3 eV on average."}, "notes": ["Whether the gap is direct is judged in the zone of the magnetic cell, which is twice as large as the crystal's primitive cell and folds its bands.", "Spin–orbit coupling, which is left out, splits a partly filled f shell, and may change this gap markedly.", "The remaining notes are on the crystal's structure and ground state.", "A partly filled 5f shell has several states in r²SCAN, and a calculation can end in one that is up to 0.1 eV per atom above the lowest, with another gap and another ranking of the magnetic orders.", "The ground state's moments on uranium are the spins alone, without the orbital moments that spin–orbit coupling brings. The real moments on uranium, and their order, may be quite different, or they may vanish.", "r²SCAN puts the filled 5f levels of uranium too high and the empty ones too low, so the real gap may be much wider than r²SCAN's.", "r²SCAN can choose the wrong magnetic order, or give one to a crystal that really has none."], "caution": "The crystal's structure or ground state is in some doubt; see the notes after the results.", "values": {"band_gap_eV": 2.45, "gap_type": "direct", "least_direct_gap_eV": 2.45, "band_gap_with_spin_orbit_eV": null}, "structure": {"cell": {"a": 4.151, "b": 13.533, "c": 10.292}, "sites": [["Na", "4c", 0, 0.292, 0.25], ["Au", "4c", 0, 0.6108, 0.25], ["U", "4a", 0, 0, 0], ["S", "4c", 0, 0.9403, 0.25], ["S", "8f", 0, 0.3679, 0.5271]], "relaxed_in": "r²SCAN", "starting_structure": "a calculated one from the Alexandria database"}, "ground_state": {"method": "r²SCAN", "program": "dft", "energy_above_hull_meV_per_atom": 52, "band_gap_eV": 0.77, "band_gap_with_spin_orbit_eV": 0.65, "magnetic_order": "antiferromagnetic"}, "notes_on_the_results": {"notes": ["HSE06 was started in more than one way, since it can stay in whichever state of an open shell it begins with.", "The run that is given began from a filling of the orbitals that a search in PBEsol+U had found, with a U on the d or f orbitals in its semilocal first stage alone.", "It ends 1.3 meV per atom below the state that HSE06 reaches from r²SCAN's moments alone, on the same structure.", "HSE06 with spin–orbit coupling isn't set up here for magnets. The change that the coupling makes in r²SCAN would leave a gap of 2.33 eV, but what it does to this partly filled shell there needn't hold in HSE06.", "The remaining notes are on the crystal's structure and ground state.", "In its magnetic order, a distortion strains the crystal by up to 0.5% and shifts atoms by up to 0.02 Å, which is averaged out in the structure that is given."]}, "run_times": {"this_property": ["HSE06 single point with band energies, 2 runs (24 atoms, 12 k-points, bands at 6 k-points, spin-polarised): 14 to 24 min each on 16 vCPUs.", "PBEsol+U single point, 2 runs (24 atoms, 6 k-points, spin-polarised): 42 s to 3.3 min each on 4 vCPUs (Intel Xeon).", "PBEsol+U search for the lowest filling of the orbitals (24 atoms, 6 k-points, spin-polarised, light settings): 12 min on 4 vCPUs (Intel Xeon).", "Together these used 11 vCPU-hours."]}}